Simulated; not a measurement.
{"formula": "NdNi4B", "space_group": "P6/mmm", "property": "optical response and colour of a metal", "method": {"name": "r²SCAN", "program": "our DFT code", "known_error": "In our tests on 21 metals, its reflectance near 633 nm missed the measured one by 4 percentage points in the median, but by 19 to 28 in copper, TiN and AuAl₂, and in an earlier test by 38 in VN."}, "notes": ["The spectrum is that of independent particles, without local fields or spin–orbit coupling. The free electrons' damping isn't calculated, but taken as 0.1 eV. The transitions between bands are smeared by 0.1 eV, and their lifetimes, which would smooth peaks and dips, are left out.", "A reflectance is a flat surface's at normal incidence, and the colour is that of its mirror reflection in daylight. They and ε are means over polarisations. The film is free-standing and has that mean ε, and the sunlight is AM1.5G. The sphere is far smaller than the wavelength, and a value for a range is a mean over photon energy.", "The 4f electrons of Nd are held in the core, so every transition from or to them is missing.", "The lowest plasmon is taken as the first energy at which ε₁ rises through zero with an ε₂ under 2, or under 5 if that zero is sharp. The strongest peak of energy loss can lie far higher. Over 8 eV ε₁ often grazes zero, so the plasmon can be many eV wide, and another zero could have counted. Its energy hasn't been tested against measurement.", "The remaining notes are on the crystal's structure and ground state.", "Nd is calculated as trivalent, with its 4f electrons held in the core, so their moment and levels are left out. Its PAW file is pslibrary's, regenerated with an added f projector that was set by agreement with VASP."], "structure": {"cell": {"a": 5.031, "c": 6.91}, "sites": [["Nd", "1a", 0, 0, 0], ["Nd", "1b", 0, 0, 0.5], ["Ni", "2c", "1/3", "2/3", 0], ["Ni", "6i", 0.5, 0, 0.2934], ["B", "2d", "1/3", "2/3", 0.5]], "relaxed_in": "r²SCAN", "starting_structure": "a measured one from the Crystallography Open Database"}, "values": {"unscreened_plasma_energy_of_free_electrons_eV": 3.52, "least_unscreened_plasma_energy_over_polarisations_eV": 2.69, "polarisation_of_plasmon_and_onset": "along c", "lowest_plasmon_eV": 12.13, "interband_onset_eV": null, "reflectance_percent": {"450 nm": 55, "550 nm": 61, "633 nm": 63, "650 nm": 63}, "permittivity_at_633_nm": {"ε1": -7.3, "ε2": 27}, "interband_ε2": {"0.5 eV": 70, "0.75 eV": 56, "1 eV": 44, "1.25 eV": 32, "1.5 eV": 30, "2 eV": 25, "3 eV": 13, "5 eV": 6.1}, "plasmonic_quality_−ε1/ε2_at_633_nm": 0.27, "colour_CIELAB": {"L*": 82, "a*": 1, "b*": 5, "C*": 5}, "sunlight_absorbed_by_an_opaque_piece_percent": 38, "daylight_through_a_10_nm_film_percent": 21, "width_of_hyperbolic_range_eV": 0.0, "absorption_of_a_small_sphere_in_water_um2_per_um3": {"400 to 700 nm": 15, "700 to 1350 nm": 4.3}, "mean_interband_ε2_from_800_to_2500_nm": 45}, "ground_state": {"method": "r²SCAN", "program": "our DFT code", "energy_above_hull_meV_per_atom": 0, "magnetic_order_without_4f_moments": "none"}, "notes_on_the_results": {"notes": ["The free electrons' plasma energy is 3.52 eV (2.7 across c and 4.8 along c). The plasmon is given for light polarised along c, where the crystal conducts best. That polarisation's ε₁ first rises through zero at 1.41 eV, but with an ε₂ of 30 that is too damped to count as a plasmon. The lowest zero that is sharp, or has little loss, is the plasmon at 12.13 eV.", "For light polarised along c, the ε₂ of the transitions between bands is already over 1 at 0.3 eV, the lowest energy that is looked at, so no onset is given. A clear window, in which it stays under 1 just above the plasmon, is looked for only where the plasmon lies under 5 eV.", "At 633 nm, depending on the polarisation, it reflects 60% across c and 69% along c, a contrast of 8 points by the unrounded values.", "The absorption of a small sphere of it in water has no strong, clear peak between 0.5 and 5 eV, but rises to 80 μm² per μm³ by 5 eV. The sphere's plasmon needs ε₁ near −3.5 and a small ε₂.", "From 0.39 eV to 0.88 eV, ε₁ is negative for one polarisation and positive for another, and that is the widest of several such stretches. But to count as hyperbolic it has to be larger in size than ε₂ in both, and no such range is 0.05 eV wide. Within that stretch it comes nearest at 0.52 eV, where ε is 16 + 74i across c and −53 + 86i along c."]}, "run_times": {"this_property": ["Our DFT code, r²SCAN single point with independent-particle optics (12 atoms, 567 k-points, 99 empty bands): 34 min on 4 vCPUs (AMD EPYC)."]}}